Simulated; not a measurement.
{"formula": "RhGe", "space_group": "P2_13", "property": "Seebeck coefficient against doping and temperature", "of": {"carriers": "electrons"}, "method": {"name": "Boltzmann equation at a constant relaxation time, on HSE06's bands with spin–orbit coupling, as our own script fitted them to its levels and r²SCAN's", "program": "The DFT code and BoltzTraP2 26.3.1", "known_error": "In our tests on five undoped semimetals at 300 K, it had the wrong sign in two, and missed the measured coefficients by 8 to 79 μV/K, while it gave another, Fe₂VAl, a false gap of about 1 eV. In later tests with the DFT code on ScAs and WSi₂, whose bands overlap by over 1 eV, it had the right signs, and missed their small coefficients by up to 7 μV/K. Our only test on a doped crystal whose bands overlap by over 0.1 eV in r²SCAN was Cu₃SbSe₄, which is really a semiconductor, and there it missed measured coefficients by up to 370 μV/K."}, "notes": ["BoltzTraP2 interpolated the bands from 700 k-points that symmetry leaves distinct, and misses further points near the edges by about 3 meV.", "Each mass is that of one parabolic band with as many electrons and the same conductivity or Seebeck coefficient. Those are of the electrons alone, and count the undoped crystal's own among them.", "While one sign of carrier conducts, the coefficient depends on how the relaxation time changes with energy, and not on its length. The second set of values has scattering in proportion to the density of states, which in doped crystals missed measurements by more, nearly always falling short, and sometimes had the wrong sign. Among undoped semimetals it had the measured sign in CoSi, NbP, NbAs, TaAs and ScAs, but on r²SCAN's bands not in Fe₂VAl.", "Doping only moves the Fermi level in the static crystal's bands, which is crude at 10²¹ per cm³. Phonon drag and polarons are left out, and whether the crystal can be so doped or so heated isn't calculated.", "The remaining notes are on the crystal's structure and ground state.", "A real form can lie above another if it is made at high pressure or temperature. DFT can also misrank two forms, as r²SCAN puts rutile above anatase, and hcp Co above bcc."], "caution": "Some of these results are doubtful; see the notes after them.", "values": {"net_doping_per_cm3": [1e+18, 1e+19, 1e+20, 1e+21], "seebeck_coefficient_microvolt_per_K": {"300 K": [16, 16, 13, -21], "600 K": [31, 31, 26, -32], "900 K": [32, 31, 25, -36]}, "seebeck_coefficient_with_scattering_by_density_of_states_microvolt_per_K": {"300 K": [-9, -8, -7, -12], "600 K": [-24, -23, -22, -18], "900 K": [-34, -34, -33, -23]}, "conductivity_over_relaxation_time_1e18_per_ohm_m_s": {"300 K": [55, 55, 54, 60], "600 K": [59, 59, 58, 63], "900 K": [66, 66, 65, 69]}, "undoped_seebeck_coefficient_microvolt_per_K": {"300 K": 16, "600 K": 31, "900 K": 32}, "undoped_seebeck_coefficient_with_scattering_by_density_of_states_microvolt_per_K": {"300 K": -9, "600 K": -24, "900 K": -34}, "undoped_conductivity_over_relaxation_time_1e18_per_ohm_m_s": {"300 K": 55, "600 K": 59, "900 K": 66}, "undoped_carriers_of_each_sign_per_cm3": {"300 K": 3.4e+20, "600 K": 4.1e+20, "900 K": 5.4e+20}, "fermi_level_above_the_conduction_band_bottom_eV": {"300 K": [0.36, 0.36, 0.37, 0.56], "600 K": [0.37, 0.37, 0.39, 0.55], "900 K": [0.4, 0.4, 0.41, 0.55]}, "conductivity_mass_in_electron_masses": {"300 K": [0.38, 0.38, 0.39, 0.48], "600 K": [0.41, 0.41, 0.41, 0.49], "900 K": [0.44, 0.44, 0.45, 0.51]}, "seebeck_mass_in_electron_masses": {"300 K": [0.63, 0.63, 0.65, 0.85], "600 K": [0.68, 0.68, 0.69, 0.87], "900 K": [0.75, 0.75, 0.76, 0.91]}, "highest_power_factor_over_relaxation_time_1e10_W_per_m_K2_s": {"300 K": 2.6, "600 K": 6.5, "900 K": 8.9}, "doping_at_that_power_factor_per_cm3": {"300 K": 1e+21, "600 K": 1e+21, "900 K": 1e+21}, "seebeck_coefficient_at_that_power_factor_microvolt_per_K": {"300 K": -21, "600 K": -32, "900 K": -36}, "overlap_of_these_bands_eV": 0.53}, "structure": {"cell": {"a": 4.906}, "sites": [["Rh", "4a", 0.1172, 0.1172, 0.1172], ["Ge", "4a", 0.8337, 0.8337, 0.8337]], "relaxed_in": "r²SCAN", "starting_structure": "a calculated one from the Materials Project"}, "ground_state": {"method": "r²SCAN", "program": "dft", "energy_above_hull_meV_per_atom": 66, "magnetic_order": "none"}, "notes_on_the_results": {"notes": ["The bands are r²SCAN's, corrected by a fit to HSE06's own levels at 36 k-points. Near the edges the fit misses a point that is left out of it by about 3 meV, on average.", "The bands have an overlap of 0.53 eV, against an overlap of 0.49 eV in r²SCAN with spin–orbit coupling. A narrow gap or an overlap can change much with the method, and these results with it. HSE06 was made self-consistent on a thin k-mesh, which can widen a narrow gap by about 0.05 eV.", "Within 0.3 eV of their bottom, the conduction bands have minima at R (one valley, shared by 2 bands) and at Γ (one valley, 0.08 eV higher). Valleys with a barrier of under 15 meV between them count as one.", "If the real crystal has a gap, even HSE06 may leave it too narrow or closed, since the structure was relaxed without one, which can move the bonds that set it.", "The undoped crystal's own electrons and holes change the coefficient by 10 μV/K or more up to 10²⁰ per cm³ at 300 K, up to 10²¹ at 600 K and up to 10²¹ at 900 K, and the second set's often at heavier doping and lower temperature too. Those values, of which some even have their sign reversed, hang on the overlap, and on giving electrons and holes the same relaxation time.", "The undoped values hang on the overlap, and the coefficient above all on the assumption that electrons and holes have the same relaxation time. At 300, 600 and 900 K the two sets disagree even in its sign, so the bands alone don't settle it.", "The highest power factor is sought among the dopings of 10¹⁷ to 10²¹ per cm³ that give the coefficient the carriers' own sign, and leave the Fermi level within 0.5 eV of the overlap. At 300, 600 and 900 K it is still rising at one of those limits. At 300, 600 and 900 K its coefficient is under 100 μV/K in size, so the carriers' own conduction of heat would leave a poor thermoelectric.", "The remaining notes are on the crystal's structure and ground state.", "The crystal lies 66 meV per atom above another structure of this formula, a measured one (COD 9008941) in space group Pnma."]}, "run_times": {"this_property": ["r²SCAN+SOC single point with band energies, 12 runs (8 atoms, 432 k-points): from 7 s (bands at 4 k-points) to 33 s (bands at 120 k-points) on 16 vCPUs, summing to 3.7 min.", "Gaussian-process model of a hybrid's correction to the bands, 3 runs: 4 to 5 s each on 4 vCPUs (Intel Xeon), summing to 14 s.", "HSE06+SOC single point with band energies, 2 runs (8 atoms, 32 k-points, light settings): 63 s (bands at 12 k-points) and 69 s (bands at 18 k-points) on 16 vCPUs (AMD EPYC).", "BoltzTraP2, band interpolation and Boltzmann transport (8 atoms, 18 bands, 700 irreducible k-points): 33 s on 4 vCPUs (Intel Xeon).", "BoltzTraP2, band interpolation and search for valleys (8 atoms, 18 bands, 700 irreducible k-points): 27 s on 4 vCPUs (Intel Xeon).", "Together these used 1.7 vCPU-hours."]}}